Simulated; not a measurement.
{"formula": "AgZnGaF6", "space_group": "P-31c", "property": "band gap under pressure", "method": {"name": "r²SCAN, from cells of slightly less and more volume with the shape and atoms relaxed, at 0 K", "program": "dft", "known_error": "In our tests of r²SCAN on nine mostly stiff crystals without moments, the gap's dE/d ln V was on average 1.0 eV from the measured one and its dE/dP 7 meV per GPa, though a soft crystal's error per GPa can be many times that."}, "notes": ["The remaining notes are on the crystal's structure and ground state.", "r²SCAN puts Cu's and Ag's filled d levels too high, so such a compound's gap is typically 1 to 2 eV too narrow, and can close."], "values": {"gap_slope_with_pressure_meV_per_GPa": -70.8, "gap_slope_with_log_volume_eV": 3.45, "least_direct_gap_slope_with_log_volume_eV": 3.45, "hydrostatic_bulk_modulus_GPa": 48.7}, "structure": {"cell": {"a": 5.252, "c": 10.24}, "sites": [["Ag", "2b", 0, 0, 0], ["Zn", "2c", "1/3", "2/3", 0.25], ["Ga", "2d", "2/3", "1/3", 0.25], ["F", "12i", 0.019, 0.3823, 0.6467]], "relaxed_in": "r²SCAN", "starting_structure": "a calculated one from the Alexandria database"}, "ground_state": {"method": "r²SCAN", "program": "dft", "energy_above_hull_meV_per_atom": 20, "band_gap_eV": 2.53, "magnetic_order": "none"}, "notes_on_the_results": {"notes": ["With 2% less and more volume (steps of 0.02 in ln V), and the shape and atoms relaxed, the pressure changes by +1.02 and −0.93 GPa, which is a bulk modulus of 48.7 GPa. Each 1% of volume changes a by 0.07% and c by 0.86%.", "The r²SCAN gap changes by −67 meV when squeezed and by +71 meV when stretched, so dE/d ln V is 3.45 eV and dE/dP is −70.8 meV per GPa.", "The gap stays direct, so the least direct gap has nearly the same slope."]}, "run_times": {"this_property": ["r²SCAN relaxation in a fixed cell, 5 runs (18 atoms, 196 k-points): from 8 s (1 step) to 17 s (4 steps) on 16 vCPUs (AMD EPYC), summing to 64 s.", "r²SCAN single point with band energies, 3 runs (18 atoms, 48 k-points, bands at 30 k-points): 14 to 15 s each on 4 vCPUs (AMD EPYC), summing to 43 s.", "Together these used 20 vCPU-minutes."]}}